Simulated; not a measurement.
{"formula": "CaMg2P2", "space_group": "P-3m1", "property": "infrared spectrum", "method": {"name": "r²SCAN, from the harmonic vibrations at Γ and the Born charges", "program": "dft", "known_error": "In our tests of r²SCAN on 200 measured infrared and Raman lines of 41 crystals, half of the frequencies were within 1.6% and nine in ten within 7%, soft ones worst, but no intensity was compared with a measurement."}, "notes": ["By symmetry, the optical modes are 2A1g + 2Eg, seen in Raman spectra alone; and 2A2u + 2Eu, seen in infrared spectra alone.", "Only a few kinds of bond are examined in naming a mode's motion, so it may also stretch others.", "The lines are at their harmonic, transverse frequencies. Stability away from Γ wasn't calculated. Intensities are areas, averaged over directions and for a mole of the formula as it's written. A relative one has the largest as 100, and is null where symmetry forbids the line. Brackets give the direction of the field that is absorbed. Only the main shares of the kinetic energy are given.", "The remaining notes are on the crystal's structure and ground state.", "The gap in r²SCAN is typically 20 to 30% too narrow, by our tests."], "structure": {"cell": {"a": 4.231, "c": 6.948}, "sites": [["Ca", "1a", 0, 0, 0], ["Mg", "2d", "1/3", "2/3", 0.3651], ["P", "2d", "1/3", "2/3", 0.7463]], "relaxed_in": "r²SCAN", "starting_structure": "a calculated one, made by putting other elements into a structure from the Materials Project or the Crystallography Open Database and relaxing it with the learned potential PET-OMat"}, "values": {"infrared_active_lines": 4, "strongest_line_cm-1": 322, "its_intensity_km_per_mol": 1569, "total_intensity_km_per_mol": 2781, "highest_polar_longitudinal_frequency_cm-1": 401, "lines": [{"frequency_cm-1": 167, "symmetry": "Eu (⊥ c)", "relative_intensity": 16, "raman_active": false, "kinetic_energy": "Ca 73%, Mg 15%"}, {"frequency_cm-1": 169, "symmetry": "Eg", "relative_intensity": null, "raman_active": true, "kinetic_energy": "P 62%, Mg 38%"}, {"frequency_cm-1": 219, "symmetry": "A2u (∥ c)", "relative_intensity": 42, "raman_active": false, "kinetic_energy": "Ca 57%, P 43%"}, {"frequency_cm-1": 266, "symmetry": "A1g", "relative_intensity": null, "raman_active": true, "kinetic_energy": "Mg 97%", "motion": "stretches Mg–P"}, {"frequency_cm-1": 280, "symmetry": "A1g", "relative_intensity": null, "raman_active": true, "kinetic_energy": "P 97%"}, {"frequency_cm-1": 307, "symmetry": "A2u (∥ c)", "relative_intensity": 19, "raman_active": false, "kinetic_energy": "Mg 67%, Ca 16%, P 16%", "motion": "stretches Mg–P"}, {"frequency_cm-1": 322, "symmetry": "Eu (⊥ c)", "relative_intensity": 100, "raman_active": false, "kinetic_energy": "Mg 52%, P 47%", "motion": "stretches Mg–P"}, {"frequency_cm-1": 329, "symmetry": "Eg", "relative_intensity": null, "raman_active": true, "kinetic_energy": "Mg 62%, P 38%", "motion": "stretches Mg–P"}]}, "ground_state": {"method": "r²SCAN", "program": "dft", "energy_above_hull_meV_per_atom": 0, "magnetic_order": "none"}, "notes_on_the_results": {"notes": ["The Born charges, as means over directions and each element's atoms, are 2.36 for Ca, 1.76 for Mg and −2.94 for P."]}, "run_times": {"this_property": ["r²SCAN DFPT Γ-point phonons, permittivity and Born charges with their ground state (5 atoms, 196 k-points, further k-points of its own for the field's response): 44 s on 4 vCPUs (Intel Xeon 6975P-C)."]}}